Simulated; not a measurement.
{"formula": "ScFe2In", "space_group": "Pmma", "property": "Bader charges", "method": {"name": "r²SCAN, with Bader's analysis of the density", "program": "our DFT code", "known_error": "In our tests on over 100 crystals, our DFT code's and VASP's mean charges of an element differed by 0.01 e in the median, and by about 0.3 e at most, in perchlorates, where our DFT code's match a calculation with all the electrons."}, "notes": ["Sites are numbered by element in the order of the structure's list, and are given only where an element's atoms differ by 0.05 e or more.", "A Bader charge is not an oxidation state: in a salt it's usually smaller, and in an alloy it also counts how the atoms share the space.", "Our own script averages the atoms' charges, and gives any maximum of the density on a bond between two like atoms of a non-metal or metalloid to those atoms.", "Electrons between the atoms, as in an electride, count as an atom's unless the density has a maximum there.", "The remaining notes are on the crystal's structure and ground state.", "r²SCAN puts the magnetic metals Cr, Fe and Co too low in energy beside many of their compounds, so one that has been made can seem unstable, most of all where that element is among its competing phases.", "r²SCAN can give a metal moments that are too large, or that the real one lacks, and can choose the wrong order."], "caution": "The crystal's structure or ground state is in some doubt; see the notes after the results.", "values": {"mean_charges_e": {"Sc": 1.48, "Fe": -0.39, "In": -0.69}, "charges_of_unlike_sites_e": {"Fe1": -0.29, "Fe2": -0.5}, "mean_basin_volumes_Å3": {"Sc": 12.4, "Fe": 14.7, "In": 26.8}}, "structure": {"cell": {"a": 4.905, "b": 4.01, "c": 6.969}, "sites": [["Sc", "2e", 0.25, 0, 0.2886], ["Fe", "2b", 0, 0.5, 0], ["Fe", "2e", 0.25, 0, 0.9101], ["In", "2f", 0.25, 0.5, 0.6398]], "relaxed_in": "r²SCAN", "starting_structure": "a calculated one from the Alexandria database"}, "ground_state": {"method": "r²SCAN", "program": "our DFT code", "energy_above_hull_meV_per_atom": 78, "magnetic_order": "antiferromagnetic", "kind_of_order_is_decided_in_this_method": false}, "notes_on_the_results": {"notes": ["The remaining notes are on the crystal's structure and ground state.", "The magnetic order is undecided, since the lowest states are too close to rank with confidence."]}, "run_times": {"this_property": ["Our DFT code, r²SCAN single point with Bader charges (16 atoms, 324 k-points, spin-polarised): 44 s on 16 vCPUs (AMD EPYC)."]}}